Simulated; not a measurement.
{"formula": "ScAlO3", "space_group": "Pnma", "property": "point defect", "of": {"defect": "N on O's site", "site": ["O", "8d", 0.1947, 0.5617, 0.6915]}, "method": {"name": "r²SCAN supercell at one k-point, searched from several starting structures in PBEsol, relaxed in VASP, given its energies by single points in our DFT code, corrected for its size, and set against HSE06's band edges", "program": "VASP 6.6.1 for the supercells' structures, with our DFT code for their energies, our DFT code for the band edges and the permittivity, and pydefect 0.10.1 for the correction", "known_error": "Twenty-four acceptors' levels were 0.26 eV from measured ones on average, and mostly too deep; formation energies were 0.5 eV off for Schottky and Frenkel pairs, nearly all in halides, and a like calculation of neutral oxygen vacancies was 0.8 eV off. All those tests but the oxygen vacancies' had VASP's energies for the supercells, and not our DFT code's. The cells weren't relaxed again in our DFT code, which would usually change the energies only slightly. A capture's relaxation and emission peak are more sensitive to that."}, "notes": ["No charge more positive than +3 was calculated, though it may reach one, so a level may be missing, and the formation energy too high. Only the nearest neighbours are listed, so longer bonds may be left out. HSE06 often makes so wide a gap too narrow, by a few tenths of an eV or, in the widest, by over 2 eV, so levels may lie further from one edge or both than is given, and one just inside the true gap may be missed. The edges' error also passes into the formation energies of charged states, and of those with a shallow or localised carrier.", "The remaining notes are on the crystal's structure and ground state.", "The gap in r²SCAN is typically 20 to 30% too narrow, by our tests."], "values": {"host_band_gap_eV": 6.57, "stable_charges": null, "transition_levels": [{"charges": "+3/+1", "above_valence_band_eV": null, "below_conduction_band_eV": null}, {"charges": "+1/0", "above_valence_band_eV": null, "below_conduction_band_eV": null}, {"charges": "0/-1", "above_valence_band_eV": 2.21, "below_conduction_band_eV": 4.37}], "formation_energy_with_fermi_level_at_valence_band_top_eV": {"+3": null, "+2": -0.04, "+1": null, "0": 2.67, "-1": 4.88}, "formation_energy_with_fermi_level_in_mid_gap_eV": 1.59, "growth_for_these_energies": {"favours_the_defect": "most", "chemical_potentials_from_elements_at_0_K_eV": {"N": -1.03, "O": -4.03}, "in_equilibrium_with": ["the phases into which the crystal would decompose, in its place", "N₂ gas at 1000 K and 1 bar", "solid Sc₃AlO₆ from Alexandria", "solid AlN from the Materials Project"]}, "unpaired_electrons": {"+3": null, "+1": null, "0": 1, "-1": 0}, "capture_of_a_carrier": {"charge_before": 0, "captures": "electron", "zero_phonon_line_eV": 4.36, "relaxation_energy_eV": 1.25, "mean_phonon_energy_meV": 69, "huang_rhys_factor": null, "classical_barrier_to_nonradiative_capture_eV": null, "emission_peak_if_radiative_eV": 3.11, "emission_width_at_300_K_eV": 0.74}}, "structure": {"cell": {"a": 5.223, "b": 7.211, "c": 4.929}, "sites": [["Sc", "4c", 0.0695, 0.25, 0.4784], ["Al", "4a", 0, 0, 0], ["O", "4c", 0.4555, 0.25, 0.6208], ["O", "8d", 0.1947, 0.5617, 0.6915]], "relaxed_in": "r²SCAN", "starting_structure": "a measured one from the Crystallography Open Database"}, "ground_state": {"method": "r²SCAN", "program": "our DFT code", "energy_above_hull_meV_per_atom": 15, "magnetic_order": "none"}, "notes_on_the_results": {"notes": ["Charges from +3 to −1 were calculated, in a supercell of 80 atoms whose images lie 9.9 Å apart. There, at one mean-value k-point, away from Γ, VASP relaxed 15 defect structures with PBEsol, and then, with r²SCAN, the best at each charge that the defect held. A relaxation stops, often at its first step in the second functional, once it is predicted to gain under 4 meV more in the first or 8 meV in the second, and that gain is counted. One that runs out of steps may have up to 50 meV left. The size correction (after Kumagai and Oba) uses a static permittivity of 16 to 20 by axis. Of two sites it is on the one that is lowest at a charge of −1, by 0.13 eV in PBEsol. Its other charges were started only there, and on another site its levels may differ.", "Aligned by the mean electrostatic potential, HSE06's valence-band top lies 0.77 eV below r²SCAN's, and its conduction-band bottom 0.59 eV above r²SCAN's, whose gap is 5.22 eV with the supercell's settings. Unless it is said below, a deep level stays put while those edges move, so its depth changes by that edge's shift.", "The formation energies and levels are from single points in our DFT code with r²SCAN, at the same k-point, on the structures that VASP relaxed: the perfect cell's and the defect's at charges of +3, +2, +1, 0 and −1. The elements' energies are our DFT code's too, as the chemical potentials are. The structures, the spins, the orbitals that decide which states count and the relaxation that follows a capture are VASP's. So are r²SCAN's own gap and band edges above, and the energy by which the perfect crystal traps a carrier, which therefore compares only roughly with the energies here.", "A charge between +3 and +1 may be stable too.", "At a charge of −1, it has 2 Al at 1.88 Å and 3 Sc at 2.05 to 2.40 Å, where O had 2 Al at 1.89 Å and 3 Sc at 2.11 to 2.57 Å. At a charge of 0, with one unpaired electron and 68% of the atoms' spin on one N, it has 2 Al at 1.93 Å and 3 Sc at 2.19 to 2.56 Å, where O had 2 Al at 1.89 Å and 3 Sc at 2.11 to 2.57 Å. At a charge of +1, it has 1 O at 1.58 Å, 2 Al at 2.03 to 2.07 Å and 2 Sc at 2.12 to 2.17 Å, where O had 2 Al at 1.89 Å and 3 Sc at 2.11 to 2.57 Å (of which 1 Sc is now 3.11 Å away), and lies 0.5 Å off the site. At a charge of +3, it has 2 O at 1.46 to 1.49 Å and 2 Sc at 2.16 to 2.24 Å, where O had 2 Al at 1.89 Å and 3 Sc at 2.11 to 2.57 Å (of which 1 Sc is now 3.70 Å away and 2 Al are now 2.26 to 3.08 Å away), and lies 1.3 Å off the site.", "These energies put the crystal 15 meV per atom above its competing phases of other formulas, which is within the functional's error, so it is taken as level with them, which narrows the chemical potentials' range or fixes them.", "At a charge of 0 the defect can capture an electron from the conduction-band bottom, which frees 4.36 eV. The atoms then move, by 1.7 amu^½ Å in mass-weighted distance, and give 1.25 eV to phonons, so the emission peaks at 3.11 eV. Of that relaxation, 0.41 eV is the correction for the cell's size, mostly for the ions' polarisation beyond it. The motion and its forces are only those within the cell. By the forces that set off that motion, the phonons' mean energy is 69 meV. That makes the band 0.69 eV wide at half its height in the cold, and 0.74 eV at 300 K. The classical barrier to capture and the Huang–Rhys factor are too sensitive to the small forces that were left on the initial structure to be given. Any error in HSE06's gap passes into these energies. Stiff modes rule the phonons' mean energy, so a Huang–Rhys factor made from it would be a lower bound. The electron is taken from its band's edge, though by this method it first traps itself in this crystal, by 0.58 eV, which would lower the zero-phonon line by as much. In our tests in GaN, this method's emission peaks were 0.15 to 0.9 eV too low.", "N₂ and O₂ are taken as no richer than at 1000 K and 1 bar, and all else is at 0 K. With the Fermi level near enough to the valence-band top, or less than 1.69 eV below the conduction-band bottom, its energy is below zero, so it would form until it had pushed the Fermi level back.", "With two or more holes, this defect may have a lower structure than the search found, since the atoms around it can then bond or move in more ways than were tried. So the values that this is likeliest to change aren't given, and the others are for the structures that were found."]}, "run_times": {"this_property": ["Our DFT code, r²SCAN single point, 7 runs: from 7 s (20 atoms, 72 k-points) to 57 s (80 atoms, 1 k-point, spin-polarised, charged cell) on 4 vCPUs, summing to 3.4 min.", "Our DFT code, HSE06 single point with band energies (20 atoms, 36 k-points, bands at 4 k-points): 47 s on 16 vCPUs (AMD EPYC).", "Our DFT code, r²SCAN single point with band energies (20 atoms, 96 k-points, bands at 4 k-points): 13 s on 4 vCPUs (AMD EPYC).", "Our DFT code, r²SCAN DFPT Γ-point phonons, permittivity and Born charges with their ground state (20 atoms, 72 k-points, further k-points of its own for the field's response): 28 s on 16 vCPUs (AMD EPYC).", "pydefect, finite-size charge corrections, 18 runs: 2 to 3 s each on 4 vCPUs (AMD EPYC), summing to 44 s.", "Its runs, timed or not, include those on the perfect crystal, and any on an element, but not those behind its hull of competing phases."]}}